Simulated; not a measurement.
{"formula": "Nb2P", "space_group": "Pmma", "property": "Bader charges", "method": {"name": "r²SCAN, with Bader's analysis of the density", "program": "our DFT code", "known_error": "In our tests on over 100 crystals, our DFT code's and VASP's mean charges of an element differed by 0.01 e in the median, and by about 0.3 e at most, in perchlorates, where our DFT code's match a calculation with all the electrons."}, "notes": ["Sites are numbered by element in the order of the structure's list, and are given only where an element's atoms differ by 0.05 e or more.", "A Bader charge is not an oxidation state: in a salt it's usually smaller, and in an alloy it also counts how the atoms share the space.", "Our own script averages the atoms' charges, and gives any maximum of the density on a bond between two like atoms of a non-metal or metalloid to those atoms.", "Electrons between the atoms, as in an electride, count as an atom's unless the density has a maximum there."], "caution": "The crystal's structure or ground state is in some doubt; see the notes after the results.", "structure": {"cell": {"a": 18.019, "b": 3.452, "c": 13.863}, "sites": [["Nb", "2a", 0, 0, 0], ["Nb", "2d", 0, 0.5, 0.5], ["Nb", "2e", 0.25, 0, 0.1119], ["Nb", "2e", 0.25, 0, 0.6136], ["Nb", "2e", 0.25, 0, 0.8808], ["Nb", "2f", 0.25, 0.5, 0.4391], ["Nb", "4i", 0.062, 0, 0.6566], ["Nb", "4i", 0.1208, 0, 0.4305], ["Nb", "4j", 0.0007, 0.5, 0.8387], ["Nb", "4j", 0.1428, 0.5, 0.9959], ["Nb", "4j", 0.1625, 0.5, 0.238], ["Nb", "4j", 0.1649, 0.5, 0.7593], ["P", "2e", 0.25, 0, 0.3098], ["P", "4i", 0.1034, 0, 0.8632], ["P", "4i", 0.1046, 0, 0.127], ["P", "4j", 0.0455, 0.5, 0.3292], ["P", "4j", 0.1438, 0.5, 0.5683]], "relaxed_in": "r²SCAN", "starting_structure": "a calculated one from the Materials Project"}, "values": {"mean_charges_e": {"Nb": 0.8, "P": -1.6}, "charges_of_unlike_sites_e": {"Nb1": 0.71, "Nb2": 0.72, "Nb3": 0.54, "Nb4": 0.78, "Nb5": 0.44, "Nb6": 0.69, "Nb7": 0.95, "Nb8": 0.97, "Nb9": 0.99, "Nb10": 0.83, "Nb11": 1.01, "Nb12": 0.53, "P1": -1.65, "P2": -1.69, "P3": -1.56, "P4": -1.47, "P5": -1.67}, "mean_basin_volumes_Å3": {"Nb": 15.1, "P": 17.7}}, "ground_state": {"method": "r²SCAN", "program": "our DFT code", "energy_above_hull_meV_per_atom": 0, "magnetic_order": "none"}, "notes_on_the_results": {"notes": ["The remaining notes are on the crystal's structure and ground state.", "Learned potentials relaxed some other structures of this formula and put them higher, and DFT didn't calculate them, so one may still be lower."]}, "run_times": {"this_property": ["Our DFT code, r²SCAN single point with Bader charges (54 atoms, 126 k-points): 1.9 min on 16 vCPUs (AMD EPYC)."]}}